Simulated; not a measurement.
{"series": "the step H in the O vacancy + H on a nearby anion → the vacancy + H₂, in a cell of charge +2, at the O vacancy of amorphous InGa₃Zn₂O₈ in a stack of amorphous HfO₂ on amorphous InGa₃Zn₂O₈, by its depth at interface 1, amorphous InGa₃Zn₂O₈ under amorphous HfO₂", "what_changes": "its depth, and with it the local bonds and strain, which differ from site to site", "about": "These values are gathered from the members' own records, and the series may have further members that aren't given here. A pair of members is compared in the methods that have both. The methods disagree on it if two put it in opposite orders, each by more than any stated margin, and it's otherwise too close to tell if one is within that margin. Signs are counted likewise. A percentage is null where the mean size is within the margin. Agreement between methods doesn't show that they're right.", "quantities": [{"quantity": "the barrier from the start, in eV", "methods_and_checks": ["Plane-wave PAW DFT, with waves that fade out about a cutoff of 510 eV and end at 561, the one k-point (¼, ¼, ¼) and 0.01 eV of Gaussian smearing. A learned potential proposed each route, and r²SCAN and HSE06 each relaxed its ends and its elastic band, unless a member's note says otherwise. The other hybrids are single points on HSE06's path, and the other functionals on r²SCAN's. Each member has its own lowest route, so the partner atoms can differ, as well as what the series changes. A route has a start and an end. Each is this route's own local minimum, with the reactants or the products side by side, and their lowest form can lie well under it. Against 10 measured activation energies of H₂'s reaction with dangling bonds and of the H's loss, with zero-point terms, HSE06 was 0.35 eV off on average (16% of their size). That missed our marks, but beat predicting no change between like cases. The others' mean misses were: HISS 0.36 eV (17%), r²SCAN 0.39 eV (18%). At the Si and Ge of a channel, its barriers counted from H₂ in the gas were on average 0.33 eV too low (21%), and its energies to free an H atom 0.48 eV too high (18%). Some of the measured barriers count from H₂ dissolved in the oxide, which could move that first error by 0.1 eV (6%) either way. Those are all in Si, SiGe, SiC or SiO₂, and no other material's, passivant's or step's energy was checked."], "members": [{"member": "at a depth of 0.7 Å (O257, which was bonded to one Ga, one Hf and one Zn)", "note": "In HSE06 and r²SCAN the end's H₂ is stretched, so it is bound to the site and not free. In HSE06 and r²SCAN the end lies under 0.03 eV below the top, and so is hardly a minimum. In r²SCAN another route's start, with the reactants placed otherwise, lies 0.24 eV under this one's, so the barrier from there is that much higher.", "HSE06": 1.12, "HISS": 1.27, "r²SCAN": 1.03}, {"member": "at a depth of 1.4 Å (O213, which was bonded to two Ga and one Hf)", "HSE06": 0.77, "HISS": 0.76, "r²SCAN": 0.74}, {"member": "at a depth of 2.5 Å (O227, which was bonded to two Ga and one In)", "HSE06": 0.61, "HISS": 0.7, "r²SCAN": 0.51}, {"member": "at a depth of 6.3 Å (O65, which was bonded to two Ga and one In)", "note": "In HSE06 and r²SCAN the end's H₂ is stretched, so it is bound to the site and not free. In HSE06 and r²SCAN the program warned that the band's barrier is doubtful. In HSE06 the end lies under 0.03 eV below the top, and so is hardly a minimum. In HSE06 the top wasn't confirmed as a saddle point of first order. In r²SCAN the end reacted as it relaxed, so it was relaxed again with Ga17–H261, Ga9–H261 and In25–H261 held apart, at about a learned potential's distance. It is no minimum, and energies that count from it depend on that distance. In r²SCAN no point of the path is higher than its end, which stands for the top.", "HSE06": 1.24, "HISS": 1.33, "r²SCAN": 1.16}], "agreement": {"margin": 0.05, "all methods": {"on_each_member's_sign": {"agree": 4, "disagree": 0}, "on_each_pair's_order": {"agree": 6, "disagree": 0}}, "HISS against HSE06": {"on_each_member's_sign": {"agree": 4, "disagree": 0}, "on_each_pair's_order": {"agree": 6, "disagree": 0}, "mean_difference": 0.08, "mean_absolute_difference_as_percent_of_the_mean_size": 9.1, "mean_absolute_difference_in_changes_between_members_as_percent_of_their_mean_size": 21.4}, "r²SCAN against HSE06": {"on_each_member's_sign": {"agree": 4, "disagree": 0}, "on_each_pair's_order": {"agree": 6, "disagree": 0}, "mean_difference": -0.075, "mean_absolute_difference_as_percent_of_the_mean_size": 8.0, "mean_absolute_difference_in_changes_between_members_as_percent_of_their_mean_size": 9.8}}}, {"quantity": "the reverse barrier, in eV", "methods_and_checks": ["Plane-wave PAW DFT, with waves that fade out about a cutoff of 510 eV and end at 561, the one k-point (¼, ¼, ¼) and 0.01 eV of Gaussian smearing. A learned potential proposed each route, and r²SCAN and HSE06 each relaxed its ends and its elastic band, unless a member's note says otherwise. The other hybrids are single points on HSE06's path, and the other functionals on r²SCAN's. Each member has its own lowest route, so the partner atoms can differ, as well as what the series changes. A route has a start and an end. Each is this route's own local minimum, with the reactants or the products side by side, and their lowest form can lie well under it. Against 10 measured activation energies of H₂'s reaction with dangling bonds and of the H's loss, with zero-point terms, HSE06 was 0.35 eV off on average (16% of their size). That missed our marks, but beat predicting no change between like cases. The others' mean misses were: HISS 0.36 eV (17%), r²SCAN 0.39 eV (18%). At the Si and Ge of a channel, its barriers counted from H₂ in the gas were on average 0.33 eV too low (21%), and its energies to free an H atom 0.48 eV too high (18%). Some of the measured barriers count from H₂ dissolved in the oxide, which could move that first error by 0.1 eV (6%) either way. Those are all in Si, SiGe, SiC or SiO₂, and no other material's, passivant's or step's energy was checked."], "members": [{"member": "at a depth of 0.7 Å (O257, which was bonded to one Ga, one Hf and one Zn)", "note": "In HSE06 and r²SCAN the end's H₂ is stretched, so it is bound to the site and not free. In HSE06 and r²SCAN the end lies under 0.03 eV below the top, and so is hardly a minimum. In r²SCAN another route's start, with the reactants placed otherwise, lies 0.24 eV under this one's, so the barrier from there is that much higher.", "HSE06": 0.02, "HISS": 0.03, "r²SCAN": 0.01}, {"member": "at a depth of 1.4 Å (O213, which was bonded to two Ga and one Hf)", "HSE06": 0.67, "HISS": 0.72, "r²SCAN": 0.73}, {"member": "at a depth of 2.5 Å (O227, which was bonded to two Ga and one In)", "HSE06": 0.13, "HISS": 0.21, "r²SCAN": 0.12}, {"member": "at a depth of 6.3 Å (O65, which was bonded to two Ga and one In)", "note": "In HSE06 and r²SCAN the end's H₂ is stretched, so it is bound to the site and not free. In HSE06 and r²SCAN the program warned that the band's barrier is doubtful. In HSE06 the end lies under 0.03 eV below the top, and so is hardly a minimum. In HSE06 the top wasn't confirmed as a saddle point of first order. In r²SCAN the end reacted as it relaxed, so it was relaxed again with Ga17–H261, Ga9–H261 and In25–H261 held apart, at about a learned potential's distance. It is no minimum, and energies that count from it depend on that distance. In r²SCAN no point of the path is higher than its end, which stands for the top.", "HSE06": 0.0, "HISS": 0.01, "r²SCAN": 0.0}], "agreement": {"margin": 0.05, "all methods": {"on_each_member's_sign": {"agree": 2, "disagree": 0, "too_close_to_tell": 2}, "on_each_pair's_order": {"agree": 5, "disagree": 0, "too_close_to_tell": 1}}, "HISS against HSE06": {"on_each_member's_sign": {"agree": 2, "disagree": 0, "too_close_to_tell": 2}, "on_each_pair's_order": {"agree": 5, "disagree": 0, "too_close_to_tell": 1}, "mean_difference": 0.0375, "mean_absolute_difference_as_percent_of_the_mean_size": 18.3, "mean_absolute_difference_in_changes_between_members_as_percent_of_their_mean_size": 11.8}, "r²SCAN against HSE06": {"on_each_member's_sign": {"agree": 2, "disagree": 0, "too_close_to_tell": 2}, "on_each_pair's_order": {"agree": 5, "disagree": 0, "too_close_to_tell": 1}, "mean_difference": 0.01, "mean_absolute_difference_as_percent_of_the_mean_size": 9.8, "mean_absolute_difference_in_changes_between_members_as_percent_of_their_mean_size": 10.4}}}, {"quantity": "the reaction energy, in eV", "methods_and_checks": ["Plane-wave PAW DFT, with waves that fade out about a cutoff of 510 eV and end at 561, the one k-point (¼, ¼, ¼) and 0.01 eV of Gaussian smearing. A learned potential proposed each route, and r²SCAN and HSE06 each relaxed its ends and its elastic band, unless a member's note says otherwise. The other hybrids are single points on HSE06's path, and the other functionals on r²SCAN's. Each member has its own lowest route, so the partner atoms can differ, as well as what the series changes. A route has a start and an end. Each is this route's own local minimum, with the reactants or the products side by side, and their lowest form can lie well under it. Against 10 measured activation energies of H₂'s reaction with dangling bonds and of the H's loss, with zero-point terms, HSE06 was 0.35 eV off on average (16% of their size). That missed our marks, but beat predicting no change between like cases. The others' mean misses were: HISS 0.36 eV (17%), r²SCAN 0.39 eV (18%). At the Si and Ge of a channel, its barriers counted from H₂ in the gas were on average 0.33 eV too low (21%), and its energies to free an H atom 0.48 eV too high (18%). Some of the measured barriers count from H₂ dissolved in the oxide, which could move that first error by 0.1 eV (6%) either way. Those are all in Si, SiGe, SiC or SiO₂, and no other material's, passivant's or step's energy was checked."], "members": [{"member": "at a depth of 0.7 Å (O257, which was bonded to one Ga, one Hf and one Zn)", "note": "In HSE06 and r²SCAN the end's H₂ is stretched, so it is bound to the site and not free. In HSE06 and r²SCAN the end lies under 0.03 eV below the top, and so is hardly a minimum. In r²SCAN another route's start, with the reactants placed otherwise, lies 0.24 eV under this one's, so the barrier from there is that much higher.", "HSE06": 1.1, "HISS": 1.24, "r²SCAN": 1.02}, {"member": "at a depth of 1.4 Å (O213, which was bonded to two Ga and one Hf)", "HSE06": 0.1, "HISS": 0.03, "r²SCAN": 0.01}, {"member": "at a depth of 2.5 Å (O227, which was bonded to two Ga and one In)", "HSE06": 0.48, "HISS": 0.49, "r²SCAN": 0.39}, {"member": "at a depth of 6.3 Å (O65, which was bonded to two Ga and one In)", "note": "In HSE06 and r²SCAN the end's H₂ is stretched, so it is bound to the site and not free. In HSE06 and r²SCAN the program warned that the band's barrier is doubtful. In HSE06 the end lies under 0.03 eV below the top, and so is hardly a minimum. In HSE06 the top wasn't confirmed as a saddle point of first order. In r²SCAN the end reacted as it relaxed, so it was relaxed again with Ga17–H261, Ga9–H261 and In25–H261 held apart, at about a learned potential's distance. It is no minimum, and energies that count from it depend on that distance. In r²SCAN no point of the path is higher than its end, which stands for the top.", "HSE06": 1.24, "HISS": 1.33, "r²SCAN": 1.16}], "agreement": {"margin": 0.05, "all methods": {"on_each_member's_sign": {"agree": 3, "disagree": 0, "too_close_to_tell": 1}, "on_each_pair's_order": {"agree": 6, "disagree": 0}}, "HISS against HSE06": {"on_each_member's_sign": {"agree": 3, "disagree": 0, "too_close_to_tell": 1}, "on_each_pair's_order": {"agree": 6, "disagree": 0}, "mean_difference": 0.0425, "mean_absolute_difference_as_percent_of_the_mean_size": 10.6, "mean_absolute_difference_in_changes_between_members_as_percent_of_their_mean_size": 17.6}, "r²SCAN against HSE06": {"on_each_member's_sign": {"agree": 3, "disagree": 0, "too_close_to_tell": 1}, "on_each_pair's_order": {"agree": 6, "disagree": 0}, "mean_difference": -0.085, "mean_absolute_difference_as_percent_of_the_mean_size": 11.6, "mean_absolute_difference_in_changes_between_members_as_percent_of_their_mean_size": 1.0}}}]}